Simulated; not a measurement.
{"formula": "Tl3SrCd2F9", "space_group": "P-3m1", "property": "effective masses", "method": {"name": "r²SCAN without spin–orbit coupling or phonons, as the bare bands' conductivity masses, averaged over each edge's carriers at 300 K", "program": "The DFT code and BoltzTraP2 26.3.1"}, "notes": ["A carrier's mass is the harmonic mean over directions.", "The distance to the next band is the least at one k-point, among the states within 0.1 eV of the edge.", "Spin–orbit coupling on its heavy atoms can change the masses markedly.", "The remaining notes are on the crystal's structure and ground state.", "Without spin–orbit coupling, the gap in r²SCAN of a halide of Tl or Pb is typically about 10% too narrow.", "With spin–orbit coupling a gap in r²SCAN is usually too narrow, so it needn't be nearer the real one than the gap without."], "caution": "Some of these results are doubtful; see the notes after them.", "structure": {"cell": {"a": 6.294, "c": 8.096}, "sites": [["Tl", "1a", 0, 0, 0], ["Tl", "2d", "1/3", "2/3", 0.2678], ["Sr", "1b", 0, 0, 0.5], ["Cd", "2d", "1/3", "2/3", 0.8327], ["F", "3e", 0.5, 0, 0], ["F", "6i", 0.163, 0.837, 0.6943]], "relaxed_in": "r²SCAN", "starting_structure": "a calculated one from the Alexandria database"}, "values": {"electron_mass_mₑ": 0.6, "electron_masses_by_direction_mₑ": {"in the ab plane": 0.61, "along c": 0.58}, "electron_density_of_states_mass_mₑ": 1.3, "effective_density_of_conduction_states_at_300_K_per_cm3": 3.8e+19, "conduction_bottom_at": "L", "distance_to_the_next_conduction_band_eV": 0.69, "hole_mass_mₑ": 4.4, "hole_masses_by_direction_mₑ": {"in the ab plane": 3.5, "along c": 9.1}, "hole_density_of_states_mass_mₑ": 6.3, "effective_density_of_valence_states_at_300_K_per_cm3": 3.9e+20, "valence_top_at": "H", "distance_to_the_next_valence_band_eV": 0.02}, "ground_state": {"method": "r²SCAN", "program": "dft", "energy_above_hull_meV_per_atom": 47, "magnetic_order": "none"}, "notes_on_the_results": {"on_the_method": {"known_error": "We have no test on bands as narrow as its holes', whose masses depend strongly on the functional, and whose real carriers often hop as small polarons."}}, "run_times": {"this_property": ["r²SCAN single point with band energies (15 atoms, 36 k-points, bands at 31 k-points): 18 s on 4 vCPUs (Intel Xeon).", "r²SCAN single point with band energies, 4 runs (15 atoms, 36 k-points): from 19 s to 35 s (both of those: bands at 320 k-points) on 16 vCPUs (Intel Xeon), summing to 1.7 min.", "BoltzTraP2, band interpolation and Boltzmann transport (15 atoms, 7 bands, 441 irreducible k-points): 5 s on 4 vCPUs (Intel Xeon).", "Together these used 29 vCPU-minutes."]}}